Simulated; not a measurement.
{"formula": "Ti2Mn2Ir2ZnAl", "space_group": "P-4m2", "property": "relaxed structure and formation energy", "method": {"name": "r²SCAN", "program": "dft", "known_error": "On magnetic metals in our tests, it missed measured formation enthalpies by 0.08 eV per atom and volumes by 2% on average. Its competing phases and elements may have used any of our builds. Put on one zero, their energies agreed within 0.13 meV per atom in nine of ten, but about one magnetic run in fifty ended in another state."}, "notes": ["A learned potential took the relaxation's first steps, and DFT finished it. No distortion of lower symmetry was looked for, except any that an order of spins or orbitals brings, so the crystal may be unstable against one.", "The values with spin–orbit coupling rest on a further run, with no atom moved and the spins started along c. All the others leave it out.", "The hull is built from a list of measured and predicted phases of these elements, in the same method. Most of those were relaxed by a learned potential and then loosely by DFT, which in a few left the potential's cell as it was.", "In our tests the cohesive energies of 22 transition metals missed by 0.4 eV per atom on average, and a compound carries its elements' errors in proportion.", "The states at the Fermi level are averaged over about 0.1 eV.", "A label such as Ti1 counts that element's sites, in the structure's order.", "Our list of phases has no other structure of this formula, so none was compared.", "r²SCAN can give a metal moments that are too large, or that the real one lacks, and can choose the wrong order."], "structure": {"cell": {"a": 4.408, "c": 5.903}, "sites": [["Ti", "1a", 0, 0, 0], ["Ti", "1c", 0.5, 0.5, 0.5], ["Mn", "2g", 0, 0.5, 0.2431], ["Ir", "2g", 0, 0.5, 0.7433], ["Zn", "1b", 0.5, 0.5, 0], ["Al", "1d", 0, 0, 0.5]], "relaxed_in": "r²SCAN", "before_relaxation": {"source": "a calculated one from the Open Quantum Materials Database", "space_group": "P-4m2", "cell": {"a": 4.269, "c": 6.026}, "sites": [["Ti", "1a", 0, 0, 0], ["Ti", "1c", 0.5, 0.5, 0.5], ["Mn", "2g", 0, 0.5, 0.2479], ["Ir", "2g", 0, 0.5, 0.7423], ["Zn", "1b", 0.5, 0.5, 0], ["Al", "1d", 0, 0, 0.5]]}}, "values": {"formation_energy_eV_per_atom": -0.627, "energy_above_hull_meV_per_atom": 27, "cohesive_energy_eV_per_atom": 5.02, "band_gap_eV": 0.0, "states_at_fermi_level_per_eV_per_atom": 0.68, "unenhanced_sommerfeld_coefficient_mJ_per_K2_per_mol_of_atoms": 1.6, "density_g_per_cm3": 9.88, "volume_Å3_per_atom": 14.34, "magnetic_order": "antiferromagnetic", "kind_of_order_is_decided_in_this_method": true, "net_moment_μB_per_formula_unit": 0.0, "formation_energy_with_spin_orbit_eV_per_atom": -0.622, "band_gap_with_spin_orbit_eV": 0.0, "states_at_fermi_level_with_spin_orbit_per_eV_per_atom": 0.68, "dimensions_of_bonding": 3, "is_polar": false, "nearest_neighbours_Å": {"Ir–Al": 2.63, "Mn–Zn": 2.63, "Ti–Ir": 2.63, "Ti–Mn": 2.63}, "neighbours": {"Ti1": "4 Mn at 2.63 Å, 4 Ir at 2.67 Å, 2 Al at 2.95 Å and 4 Zn at 3.12 Å", "Ti2": "4 Ir at 2.63 Å, 4 Mn at 2.68 Å, 2 Zn at 2.95 Å and 4 Al at 3.12 Å", "Mn": "4 Ti (2 at 2.63 and 2 at 2.68 Å), 2 Zn at 2.63 Å, 2 Al at 2.68 Å and 6 Ir (2 at 2.95 and 4 at 3.12 Å)", "Ir": "4 Ti (2 at 2.63 and 2 at 2.67 Å), 2 Al at 2.63 Å, 2 Zn at 2.67 Å and 6 Mn (2 at 2.95 and 4 at 3.12 Å)", "Zn": "4 Mn at 2.63 Å, 4 Ir at 2.67 Å and 6 Ti (2 at 2.95 and 4 at 3.12 Å)", "Al": "4 Ir at 2.63 Å, 4 Mn at 2.68 Å and 6 Ti (2 at 2.95 and 4 at 3.12 Å)"}, "lowest_mixture_of_other_formulas": [{"formula": "MnZn", "space_group": "Pm-3m", "share_of_atoms": 0.25, "formation_energy_eV_per_atom": -0.111, "structure_is_from": "the Materials Project"}, {"formula": "Ir2TiAl", "space_group": "I4/mmm", "share_of_atoms": 0.25, "formation_energy_eV_per_atom": -1.078, "structure_is_from": "OQMD"}, {"formula": "Ti2MnIr", "space_group": "Fm-3m", "share_of_atoms": 0.25, "formation_energy_eV_per_atom": -0.682, "structure_is_from": "the Materials Project"}, {"formula": "TiMnIrAl", "space_group": "I-4m2", "share_of_atoms": 0.25, "formation_energy_eV_per_atom": -0.745, "structure_is_from": "OQMD"}], "energy_above_that_mixture_meV_per_atom": 27}, "notes_on_the_results": {"notes": ["The formation energy is relative to ω-Ti (lower in r²SCAN than its usual form), antiferromagnetic δ-Mn (lower in r²SCAN than its usual form), fcc Ir, hcp Zn and fcc Al."]}, "run_times": {"relaxation_and_ground_state": ["The learned potential PET-OMat, first guess at the structure, which DFT may not use (8 atoms): 10 s on 4 vCPUs (AMD EPYC).", "r²SCAN single point, 3 runs (8 atoms, spin-polarised): from 28 s (96 k-points) to 43 s (256 k-points, light settings) on 4 vCPUs (AMD EPYC), summing to 1.8 min.", "r²SCAN relaxation, 9 runs (spin-polarised): from 19 s (8 atoms, 360 k-points, 7 steps) to 2.6 min (32 atoms, 100 k-points, 7 steps) on 16 vCPUs (AMD EPYC), summing to 9.6 min.", "r²SCAN single point, 14 runs (spin-polarised): from 17 s (8 atoms, 256 k-points, light settings) to 49 s (8 atoms, 768 k-points) on 4 vCPUs (AMD EPYC), summing to 7.9 min.", "r²SCAN single point, 11 runs (spin-polarised): from 14 s (16 atoms, 128 k-points, light settings) to 97 s (32 atoms, 256 k-points) on 16 vCPUs (AMD EPYC), summing to 7.7 min.", "r²SCAN single point with band energies (16 atoms, 8×8×8 k-mesh, bands at 185 k-points, spin-polarised): 76 s on 16 vCPUs (AMD EPYC).", "r²SCAN single point with density of states (16 atoms, 75 k-points, 600-point k-mesh for the density of states, spin-polarised): 32 s on 16 vCPUs (Intel Xeon).", "r²SCAN+SOC single point with density of states (16 atoms, 75 k-points, 600-point k-mesh for the density of states): 65 s on 16 vCPUs (AMD EPYC).", "Together these used 6.0 vCPU-hours."]}}